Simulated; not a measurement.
{"formula": "TlPbLaBr6", "space_group": "P-31c", "property": "effective masses", "method": {"name": "r²SCAN+rVV10 without spin–orbit coupling or phonons, as the bare bands' conductivity masses, averaged over each edge's carriers at 300 K", "program": "The DFT code and BoltzTraP2 26.3.1"}, "notes": ["A carrier's mass is the harmonic mean over directions.", "The distance to the next band is the least at one k-point, among the states within 0.1 eV of the edge.", "A density-of-states mass gives the effective density of states at 300 K, and can lie under the conductivity mass where a band isn't parabolic.", "Spin–orbit coupling on its heavy atoms can change the masses markedly.", "Values are capped at 50 mₑ. A heavier mass is only rough, and the interpolation's noise can make it far too light.", "The remaining notes are on the crystal's structure and ground state.", "Without spin–orbit coupling, the gap in r²SCAN+rVV10 of a halide of Tl or Pb is typically about 10% too narrow.", "With spin–orbit coupling a gap in r²SCAN+rVV10 is usually too narrow, so it needn't be nearer the real one than the gap without."], "caution": "Some of these results are doubtful; see the notes after them.", "values": {"electron_mass_mₑ": "over 50", "electron_masses_by_direction_mₑ": {"in the ab plane": "over 50", "along c": "over 50"}, "electron_density_of_states_mass_mₑ": 25, "effective_density_of_conduction_states_at_300_K_per_cm3": 3.2e+21, "conduction_bottom_at": "Γ", "distance_to_the_next_conduction_band_eV": 0.0, "hole_mass_mₑ": 1.0, "hole_masses_by_direction_mₑ": {"in the ab plane": 0.9, "along c": 1.4}, "hole_density_of_states_mass_mₑ": 0.98, "effective_density_of_valence_states_at_300_K_per_cm3": 2.5e+19, "valence_top_at": "Γ", "distance_to_the_next_valence_band_eV": 0.14}, "structure": {"cell": {"a": 7.723, "c": 13.459}, "sites": [["Tl", "2b", 0, 0, 0], ["Pb", "2c", "1/3", "2/3", 0.25], ["La", "2d", "2/3", "1/3", 0.25], ["Br", "12i", 0.0072, 0.367, 0.6255]], "relaxed_in": "r²SCAN+rVV10", "starting_structure": "a calculated one from the Alexandria database"}, "ground_state": {"method": "r²SCAN+rVV10", "program": "dft", "energy_above_hull_meV_per_atom": 80, "magnetic_order": "none"}, "notes_on_the_results": {"notes": ["Electrons, whose edge lies at Γ: 110 mₑ in the ab plane and 150 along c, with a harmonic mean of 120. Their density-of-states mass, with all bands and valleys, is 25.2 mₑ. At the edge's own wavevector, the next band lies 0.04 eV higher. Among the states within 0.1 eV of the edge, that vertical distance falls to zero.", "A check of the slopes at some points suggests that the interpolation makes the electrons about 9% too heavy."], "on_the_method": {"known_error": "We have no test on bands as narrow as its electrons', whose masses depend strongly on the functional, and whose real carriers often hop as small polarons."}}, "run_times": {"this_property": ["r²SCAN+rVV10 single point with band energies, 6 runs (18 atoms, 18 k-points): from 9 s (bands at 12 k-points) to 53 s (bands at 320 k-points) on 16 vCPUs (Intel Xeon), summing to 2.9 min.", "BoltzTraP2, band interpolation and Boltzmann transport (18 atoms, 19 bands, 167 irreducible k-points): 9 s on 4 vCPUs (AMD EPYC).", "Together these used 46 vCPU-minutes."]}}